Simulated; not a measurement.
{"formula": "TiICl2", "space_group": "P-1", "property": "magnetic ordering temperature, exchange couplings and magnons", "method": {"name": "r²SCAN+U+rVV10 (U = 1.4 eV on Ti) fit to collinear orders' energies, with a classical Monte Carlo", "program": "The DFT code and UppASD 6.0.2", "known_error": "On oxides and fluorides with a U it was mostly too low, and came within a quarter of the measured ordering temperature for 7 of 9 in our first test but only 1 of 11 in a second, where it gave 0.1 to 2 times the measured one, and it was far too high for a ferromagnetic iodide."}, "notes": ["These values belong to the calculated collinear order, which may well not be the real one, and another order would have others.", "The couplings are from the energies of collinear orders, with the relaxed crystal held. 16 runs were made, in cells of up to 16 atoms. The k-meshes have 18 to 48 points.", "The Curie–Weiss temperature is much rougher than an ordering temperature, and can have the wrong sign where couplings compete.", "A coupling's neighbours are the number of such pairs that an atom of its first site has, on average.", "With the same couplings, quantum spins S would have mean-field and Curie–Weiss temperatures (S + 1)/S times as large as these classical ones.", "With a U the couplings and magnons may still be too strong. Classical spins order too low, which can hide that in the temperature.", "The values leave out spin–orbit coupling.", "The remaining notes are on the crystal's structure and ground state.", "In our tests on five chlorides and bromides, the gap in r²SCAN with a U was up to 1.5 eV too narrow.", "r²SCAN+U+rVV10 can choose the wrong magnetic order, or give one to a crystal that really has none.", "A U can give moments to a compound with one d electron that really has none, as it does the metal SrVO₃, and VO₂, whose ions really pair."], "caution": "The crystal's structure or ground state is in some doubt; see the notes after the results.", "values": {"curie_temperature_K": 6.6, "mean_field_temperature_K": 30, "curie_weiss_temperature_K": 30, "model_keeps_the_order": true, "magnon_bandwidth_meV": 29, "spin_wave_stiffness_meV_Å2": 12, "exchange_stiffness_pJ_per_m": 0.04, "mean_spins_with_what_they_induce_μB": {"Ti": 1.0}, "chief_couplings": [{"pair": "Ti–Ti", "distance_Å": 3.65, "neighbours": 1, "J_meV": 0.51}, {"pair": "Ti–Ti", "distance_Å": 3.65, "neighbours": 1, "J_meV": 0.34}, {"pair": "Ti–Ti", "distance_Å": 4.03, "neighbours": 1, "J_meV": 6.27}, {"pair": "Ti–Ti", "distance_Å": 6.17, "neighbours": 2, "J_meV": 0.09}, {"pair": "Ti–Ti", "distance_Å": 6.36, "neighbours": 1, "J_meV": 0.06}, {"pair": "Ti–Ti", "distance_Å": 6.72, "neighbours": 2, "J_meV": 0.08}, {"pair": "Ti–Ti", "distance_Å": 6.74, "neighbours": 2, "J_meV": 0.09}]}, "structure": {"cell": {"a": 6.17, "b": 6.722, "c": 7.315, "alpha": 63.55, "beta": 66.81, "gamma": 62.92}, "sites": [["Ti", "2i", 0.1685, 0.1631, 0.5002], ["I", "2i", 0.2449, 0.5941, 0.2459], ["Cl", "2i", 0.0613, 0.7921, 0.7205], ["Cl", "2i", 0.4362, 0.0526, 0.7167]], "relaxed_in": "r²SCAN+U+rVV10 (U = 1.4 eV on Ti)", "starting_structure": "a calculated one, made by putting other elements into a structure from the Materials Project or the Crystallography Open Database and relaxing it with the learned potential PET-OMat"}, "ground_state": {"method": "r²SCAN+U+rVV10", "program": "dft", "energy_above_hull_meV_per_atom": 9, "magnetic_order": "ferromagnetic", "kind_of_order_is_decided_in_this_method": false}, "notes_on_the_results": {"notes": ["They are fitted to E = −Σ J e·e over pairs of unit vectors, so a positive J favours parallel spins. There are 7 couplings, out to 6.7 Å, which take in those of longer bonds. The fit misses the energies by 0.03 meV per spin, where those energies span 7.2 meV per spin.", "All of one atom's couplings add up to: Ti +7.72 meV.", "In the model this order is stable against every small turn, so no spiral, canting or other order lies lower.", "The magnons are from linear spin-wave theory without anisotropy. Their stiffness is the geometric mean of three principal values that run from 2.4 to 40 meV Å².", "The remaining notes are on the crystal's structure and ground state.", "The magnetic order is undecided, since the lowest states are too close to rank with confidence.", "The gap depends on the order: in r²SCAN+U+rVV10 and on the same k-points, another state, with opposed spins and no net moment, has a gap that is 0.07 eV wider."]}, "run_times": {"this_property": ["r²SCAN+U+rVV10 single point, 2 runs (8 atoms, 48 k-points, spin-polarised): 17 to 37 s each on 4 vCPUs (Intel Xeon).", "r²SCAN+U+rVV10 single point, 14 runs (16 atoms, spin-polarised): from 7 s to 20 s (both of those: 24 k-points) on 16 vCPUs, summing to 2.8 min.", "UppASD, classical Heisenberg Monte Carlo temperature scan with the model's ground state and spin waves (2 spins and 10 couplings per cell, supercells of some thousands of spins): 24 s on 16 vCPUs (AMD EPYC).", "Together these used 54 vCPU-minutes."]}}